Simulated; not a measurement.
{"formula": "Sc2(CN2)3", "space_group": "R-3c", "property": "point defect", "of": {"defect": "Mg on Sc's site"}, "method": {"name": "DD-RSH-CAM supercell at one k-point, with the atoms held where r²SCAN left them after a search in PBEsol, and corrected for its size", "program": "VASP 6.6.1, with our DFT code for the band gap and the permittivities, and pydefect 0.10.1 for the correction", "known_error": "Four deep acceptors' levels were 0.4 to 1.2 eV deeper than measured."}, "notes": ["Charges from +3 to −1 were calculated, in a supercell of 66 atoms whose images lie 10.2 Å apart. There, at one mean-value k-point, away from Γ, VASP relaxed 15 defect structures with PBEsol, and then, with r²SCAN, the best at each charge that the defect held. A relaxation stops, often at its first step in the second functional, once it is predicted to gain under 4 meV more in the first or 8 meV in the second, and that gain is counted. One that runs out of steps may have up to 50 meV left. The size correction (after Kumagai and Oba) uses a static permittivity of 7.6 to 18.4 by axis.", "Only the nearest neighbours are listed, so longer bonds may be left out.", "The remaining notes are on the crystal's structure and ground state.", "The gap in r²SCAN is typically 20 to 30% too narrow, by our tests."], "structure": {"cell": {"a": 5.958, "c": 28.96}, "sites": [["Sc", "12c", 0, 0, 0.1649], ["C", "18e", 0.3026, 0, 0.25], ["N", "36f", 0.0011, 0.4021, 0.957]], "relaxed_in": "r²SCAN", "starting_structure": "a calculated one from the Materials Project"}, "values": {"host_band_gap_eV": 5.98, "stable_charges": [0, -1], "further_charges_may_be_stable": true, "transition_levels": [{"charges": "0/-1", "above_valence_band_eV": 1.26, "below_conduction_band_eV": 4.72}]}, "ground_state": {"method": "r²SCAN", "program": "our DFT code", "energy_above_hull_meV_per_atom": 0, "magnetic_order": "none"}, "notes_on_the_results": {"notes": ["VASP then ran DD-RSH-CAM on three of the defect's structures and on the perfect cell, with the atoms held. Those are the states that were stable in r²SCAN or might become so, and the hybrid hasn't tested any other charge. The valence-band top is the perfect cell's highest level, moved by r²SCAN's step from its k-point to the true top, and the gap of 6.0 eV is DD-RSH-CAM's by our DFT code. DD-RSH-CAM's share of exact exchange falls from 100% at short range to 23% at long range, which is the inverse of the crystal's electronic permittivity, and is half way between at 0.4 Å.", "As the Fermi level rises through the gap, the defect's charge goes from 0 to −1. (0/−1) lies 1.26 eV above the valence-band top and 4.72 eV below the conduction-band bottom. No positive state was found to be stable in the gap (but no starting structure put a second hole into the first one's distortion).", "Counting from the valence-band top, the study from r²SCAN's energies, in HSE06's gap of 4.7 eV, has (0/−1) at 1.01 eV. That puts (0/−1) 3.66 eV below HSE06's conduction-band bottom. That study's energy at a charge of 0 isn't plain r²SCAN's, whose self-interaction tends to spread a carrier. The trapped hole's energy is taken from its orbital, as calculated in the same structure without that carrier.", "At a charge of −1, it has 6 N at 2.16 to 2.23 Å, where Sc had 6 N at 2.18 to 2.23 Å. At a charge of 0, with one unpaired electron and 72% of the atoms' spin on two N, it has 6 N at 2.15 to 2.24 Å, where Sc had 6 N at 2.18 to 2.23 Å.", "With self-interaction taken out, the study in r²SCAN traps a hole 1.01 eV from the valence-band top, at a charge of 0. Methods can differ by half an eV or more on such a carrier, even on one structure."]}, "run_times": {"this_property": ["Our DFT code, r²SCAN DFPT permittivity and Born charges with their ground state (22 atoms, 32 k-points, further k-points of its own for the field's response): 14 s on 16 vCPUs (AMD EPYC).", "Our DFT code, RPA@r²SCAN dielectric matrix at one q-point with its ground state (22 atoms, 4 k-points, 1,238 empty bands, 150 eV screening cutoff): 23 s on 16 vCPUs (AMD EPYC).", "Our DFT code, DD-RSH-CAM single point (22 atoms, 25 k-points): 26 s on 16 vCPUs (AMD EPYC).", "Our DFT code, DD-RSH-CAM's screened stand-in single point with band energies (22 atoms, 25 k-points, bands at 6 k-points): 1.9 min on 16 vCPUs (AMD EPYC).", "Our DFT code, r²SCAN single point (22 atoms, 32 k-points): 6 s on 4 vCPUs (AMD EPYC 9R45).", "Our DFT code, HSE06 single point with band energies (22 atoms, 25 k-points, bands at 6 k-points): 93 s on 16 vCPUs (AMD EPYC).", "Our DFT code, r²SCAN single point with band energies (22 atoms, 64 k-points, bands at 4 k-points): 9 s on 4 vCPUs (AMD EPYC).", "Our DFT code, r²SCAN DFPT Γ-point phonons, permittivity and Born charges with their ground state (22 atoms, 32 k-points, further k-points of its own for the field's response): 82 s on 4 vCPUs (Intel Xeon 6975P-C).", "pydefect, finite-size charge corrections, 23 runs: 1 to 5 s each on 4 vCPUs (AMD EPYC), summing to 73 s.", "Its runs, timed or not, include those on the perfect crystal, and the semilocal search for the defect's structures."]}}